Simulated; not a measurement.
{"property": "core-level binding energies and their shifts (XPS)", "surface": "amorphous InGaZnO₄ with 6.9 OH per nm²", "species": "The face's own top atoms, with nothing added.", "structure_from": "r²SCAN+rVV10 in our DFT code relaxed it.", "series": ["Core levels of hydroxylated amorphous oxides, changing the oxide"], "slab": "The slab was cut from a glass that the learned potential PET-MAD-S 1.6 quenched from the melt, and that r²SCAN+rVV10 relaxed to zero stress. Its lower part is held, and carries three split water molecules. That potential placed the water, and annealed the slab, and r²SCAN+rVV10 then chose among several forms. Here its cell has 55 O, 12 Zn, 12 In, 12 Ga and 14 H in all, on 1.16 nm². This is one patch of 1.2 nm² of one glass, whose sites differ from each other and from other patches'. The clean face is metastable, as a rearranged form of a slab of 105 atoms lies about 0.4 eV lower in r²SCAN+rVV10.", "definition": "A binding energy is the energy that takes one electron out of that atom's core shell, with the other electrons relaxed and the nuclei held, as in the main line of an X-ray photoelectron spectrum (XPS). It counts from the clean face's vacuum level, with the substrate's own lines held where they are on the clean face, as spectra are aligned in practice. A measured spectrum counts from the sample's Fermi level, and so lies several eV lower, so it's the distances between the lines here, the substrate's included, that compare with one. A shift is this line less the other, so that a positive one is a higher binding energy. Its initial-state part is the change in the depth of the shell's Kohn–Sham level without a hole, and its final-state part is the rest, which is negative where the hole is better screened. Satellites, multiplets and vibrations are left out.", "method": "Plane-wave PAW DFT in VASP 6.6.1, in r²SCAN, HSE06 and PBEsol, all on that one structure, with a cutoff of 450 eV, real-space projectors, Gaussian smearing of 0.05 eV, the Γ point, and the Coulomb kernel cut off across the vacuum. The PAW files are O, Zn, In_d, Ga_d and H. Each energy is the difference of two self-consistent total energies, with and without the hole (ΔSCF). The hole is spherical and has no spin, and the rest of the core is frozen. The runs have no spin. The electron leaves the slab. Our own classical correction turns the thin slab, with a hole in every cell, into a thick solid with one hole. It treats the hole as a charge in a layered dielectric (after Komsa and Pasquarello, Phys. Rev. Lett. 110, 095505, 2013), whose permittivity is the slab's own answer to a field in r²SCAN. With a hole the bands' fillings are held, with few or no empty bands, so VASP's warnings of too few bands and of their order are expected. The energy is minimised until a step gains under 3 meV, or for at most 16 steps (twice, if those still gain over 30), in PBEsol from the ground state's orbitals, and then in each other functional from the last one's. That aims at the state which grows out of the ground state, though where the hole pulls an empty level down, electrons can drift into it. Charges are Bader's, from critic2, and count the hole's own. They're only a rough guide to a shift, since a hole makes its atom's basin swell, and the border between two atoms of one element moves easily. A bond here is a distance within about 0.4 Å of the sum of two covalent radii.", "scale": "The calculation gives only differences, so each functional is made to match one measured line of each element, which no shift depends on: O 1s at 539.9 eV in H2O gas (as given by Ozaki et al., 2016); Ga 2p3/2 at 1116.4 eV from the Fermi level in gallium (as given by the X-Ray Data Booklet), with HSE06 made to match r²SCAN on GaMe3 gas instead; Zn 2p3/2 at 1021.8 eV from the Fermi level in zinc (as given by the X-Ray Data Booklet), with HSE06 made to match r²SCAN on ZnMe2 gas instead; In 3d5/2 at 443.9 eV from the Fermi level in indium (as given by the X-Ray Data Booklet), with HSE06 made to match r²SCAN on InMe3 gas instead. ", "known_errors": "Our lab check was on OH, water and small molecules on oxides, half of them on TiO₂. r²SCAN missed 14 measured shifts between two lines of one element in one sample by 0.30 eV on average, or 11% of their mean size (HSE06 by 0.31 eV and PBEsol by 0.29 eV), and by 1.1 at most, and had the right sign in 14 of the 14 of 0.2 eV or more. It missed 4 distances between lines of unlike elements by 0.34 eV on average, or 0.16% (HSE06 by 0.26 eV and PBEsol by 0.53 eV), and by 0.5 at most. That met our own marks. It had no case like this one, with such a species on this sort of substrate, so these values' errors may be larger. The scale of Ga, Zn and In is set in a metallic crystal, and carries over to other materials less well. On such scales r²SCAN's binding energies of gases were off from measurements by -0.1 to +0.1 eV for Sn, -1.2 to -0.3 eV for Ti, -1.1 to -0.3 eV for Cr, +0.3 to +0.4 eV for Fe and +0.2 to +0.9 eV for Co (at most 0.3%), and no other element was tested. A distance between such a line and another element's has that error too, and shifts between like compounds should be surer. On the molecules by which we chose the PAW files, r²SCAN's shifts differed on average from those of all-electron PySCF, whose whole core relaxes, by 0.03 eV for O (2%; 8 molecules; 0.05 eV in the final-state part alone), 0.04 eV for Ga (2%; 4 molecules; 0.29 eV in the final-state part alone), 0.14 eV for Zn (6%; 3 molecules; 0.29 eV in the final-state part alone) and 0.04 eV for In (2%; 3 molecules; 0.08 eV in the final-state part alone). In tests on a few insulators and semiconductors, a line moved by 0.03 eV on average and 0.16 at most with the holes twice as far apart, at the same coverage (21 holes, in PBEsol); by 0.03 eV on average and 0.10 at most with a thicker slab (9 holes, in PBEsol); by 0.01 eV on average and 0.08 at most with a finer k-mesh (15 holes, in PBEsol); by 0.03 eV on average and 0.13 at most with a cutoff of 600 eV and exact projectors (9 holes, in r²SCAN). Between our thin slabs of one compound, the distance of the substrate's own lines from each other varies by up to about 0.4 eV (0.7 in SrTiO₃). A line also depends on its structure: bonds 0.02 Å shorter moved one molecule's Hf 4f by 0.22 eV.", "substrate": {"about": "Its own lines are of a hole on one atom near the clean slab's middle, which is only 5 Å under its outermost atoms, moved by their initial-state shifts to the mean of that element's atoms there.", "binding_energy_eV": {"In 3d5/2": {"r²SCAN": 448.97, "HSE06": 449.05, "PBEsol": 448.82}, "Ga 2p3/2": {"r²SCAN": 1121.72, "HSE06": 1121.84, "PBEsol": 1121.49}, "Zn 2p3/2": {"r²SCAN": 1025.85, "HSE06": 1025.97, "PBEsol": 1025.75}, "O 1s": {"r²SCAN": 534.55, "HSE06": 534.54, "PBEsol": 534.64}}, "standard_deviation_of_those_atoms'_levels_in_r²SCAN_eV": {"In": 0.35, "Ga": 0.36, "Zn": 0.21, "O": 0.43}, "electronic_permittivity_in_the_slab's_middle_in_r²SCAN": 4.0}, "lines": [{"line": "O 1s", "atom": "O1", "which_is": "O bonded to H, Ga and In", "atoms_like_it_with_itself": 1, "bond_lengths_ang": {"H": [0.98], "Ga": [1.91], "In": [2.17]}, "hydrogen_bonds": ["donated to O, 1.82 Å from the H"], "height_over_the_clean_face's_outermost_heavy_atom_ang": -2.7, "binding_energy_eV": {"r²SCAN": 535.99, "HSE06": 535.99, "PBEsol": 535.96}, "shifts": [{"from": "the substrate's own line", "eV": {"r²SCAN": 1.44, "HSE06": 1.46, "PBEsol": 1.31}, "initial-state_part_in_r²SCAN_eV": 0.5, "final-state_part_in_r²SCAN_eV": 0.94}], "in_r²SCAN": {"bader_charge_without_and_with_the_hole_e": [-1.35, -0.85], "correction_for_the_hole's_images_already_included_eV": 2.5}}, {"line": "O 1s", "atom": "O2", "which_is": "O bonded to H, Ga and In", "atoms_like_it_with_itself": 2, "bond_lengths_ang": {"H": [0.96], "Ga": [1.95], "In": [2.11]}, "height_over_the_clean_face's_outermost_heavy_atom_ang": -0.3, "binding_energy_eV": {"r²SCAN": 537.2, "HSE06": 537.22, "PBEsol": 537.14}, "shifts": [{"from": "the substrate's own line", "eV": {"r²SCAN": 2.65, "HSE06": 2.68, "PBEsol": 2.49}, "initial-state_part_in_r²SCAN_eV": 1.29, "final-state_part_in_r²SCAN_eV": 1.36}], "in_r²SCAN": {"bader_charge_without_and_with_the_hole_e": [-1.29, -0.79], "range_of_the_like_atoms'_initial-state_shifts_from_this_one_eV": [0.0, 0.19], "correction_for_the_hole's_images_already_included_eV": 2.73}}, {"line": "Ga 2p3/2", "atom": "Ga3", "which_is": "Ga bonded to 4 O", "atoms_like_it_with_itself": 2, "bond_lengths_ang": {"O": [1.82, 1.83, 1.85, 1.85]}, "height_over_the_clean_face's_outermost_heavy_atom_ang": -2.0, "binding_energy_eV": {"r²SCAN": 1121.9, "HSE06": 1122.03, "PBEsol": 1121.7}, "shifts": [{"from": "the substrate's own line", "eV": {"r²SCAN": 0.18, "HSE06": 0.19, "PBEsol": 0.21}, "initial-state_part_in_r²SCAN_eV": -0.2, "final-state_part_in_r²SCAN_eV": 0.38}], "in_r²SCAN": {"bader_charge_without_and_with_the_hole_e": [1.88, 2.28], "range_of_the_like_atoms'_initial-state_shifts_from_this_one_eV": [0.0, 0.07], "correction_for_the_hole's_images_already_included_eV": 2.56}}, {"line": "Ga 2p3/2", "atom": "Ga4", "which_is": "Ga bonded to 4 O", "atoms_like_it_with_itself": 2, "bond_lengths_ang": {"O": [1.82, 1.85, 1.88, 1.88]}, "height_over_the_clean_face's_outermost_heavy_atom_ang": -2.5, "binding_energy_eV": {"r²SCAN": 1122.23, "HSE06": 1122.38, "PBEsol": 1122.01}, "shifts": [{"from": "the substrate's own line", "eV": {"r²SCAN": 0.51, "HSE06": 0.54, "PBEsol": 0.52}, "initial-state_part_in_r²SCAN_eV": 0.31, "final-state_part_in_r²SCAN_eV": 0.2}], "in_r²SCAN": {"bader_charge_without_and_with_the_hole_e": [1.89, 2.26], "correction_for_the_hole's_images_already_included_eV": 2.48}}, {"line": "Zn 2p3/2", "atom": "Zn5", "which_is": "Zn bonded to 4 O", "atoms_like_it_with_itself": 2, "bond_lengths_ang": {"O": [1.89, 1.94, 1.96, 2.12]}, "height_over_the_clean_face's_outermost_heavy_atom_ang": -1.8, "binding_energy_eV": {"r²SCAN": 1026.25, "HSE06": 1026.38, "PBEsol": 1026.13}, "shifts": [{"from": "the substrate's own line", "eV": {"r²SCAN": 0.4, "HSE06": 0.41, "PBEsol": 0.38}, "initial-state_part_in_r²SCAN_eV": 0.12, "final-state_part_in_r²SCAN_eV": 0.28}], "in_r²SCAN": {"bader_charge_without_and_with_the_hole_e": [1.29, 1.89], "range_of_the_like_atoms'_initial-state_shifts_from_this_one_eV": [0.0, 0.12], "correction_for_the_hole's_images_already_included_eV": 2.56}}, {"line": "In 3d5/2", "atom": "In6", "which_is": "In bonded to 5 O", "atoms_like_it_with_itself": 1, "bond_lengths_ang": {"O": [2.05, 2.1, 2.11, 2.21, 2.23]}, "height_over_the_clean_face's_outermost_heavy_atom_ang": -1.4, "binding_energy_eV": {"r²SCAN": 449.67, "HSE06": 449.78, "PBEsol": 449.52}, "shifts": [{"from": "the substrate's own line", "eV": {"r²SCAN": 0.7, "HSE06": 0.73, "PBEsol": 0.7}, "initial-state_part_in_r²SCAN_eV": 0.38, "final-state_part_in_r²SCAN_eV": 0.32}], "in_r²SCAN": {"bader_charge_without_and_with_the_hole_e": [1.95, 2.39], "correction_for_the_hole's_images_already_included_eV": 2.57}}, {"line": "O 1s", "atom": "O7", "which_is": "O bonded to H and Ga", "atoms_like_it_with_itself": 1, "bond_lengths_ang": {"H": [0.97], "Ga": [1.78]}, "hydrogen_bonds": ["donated to O, 2.26 Å from the H"], "height_over_the_clean_face's_outermost_heavy_atom_ang": 0.0, "binding_energy_eV": {"r²SCAN": 536.09, "HSE06": 536.12, "PBEsol": 536.08}, "shifts": [{"from": "the substrate's own line", "eV": {"r²SCAN": 1.55, "HSE06": 1.58, "PBEsol": 1.43}, "initial-state_part_in_r²SCAN_eV": -0.08, "final-state_part_in_r²SCAN_eV": 1.63}], "in_r²SCAN": {"bader_charge_without_and_with_the_hole_e": [-1.29, -0.77], "correction_for_the_hole's_images_already_included_eV": 2.79}}, {"line": "O 1s", "atom": "O8", "which_is": "O bonded to H and Ga", "atoms_like_it_with_itself": 1, "bond_lengths_ang": {"H": [0.96], "Ga": [1.82]}, "hydrogen_bonds": ["accepted from O, 2.26 Å from the H"], "height_over_the_clean_face's_outermost_heavy_atom_ang": -0.4, "binding_energy_eV": {"r²SCAN": 536.46, "HSE06": 536.49, "PBEsol": 536.46}, "shifts": [{"from": "the substrate's own line", "eV": {"r²SCAN": 1.92, "HSE06": 1.95, "PBEsol": 1.81}, "initial-state_part_in_r²SCAN_eV": 0.33, "final-state_part_in_r²SCAN_eV": 1.59}], "in_r²SCAN": {"bader_charge_without_and_with_the_hole_e": [-1.27, -0.83], "correction_for_the_hole's_images_already_included_eV": 2.73}}, {"line": "O 1s", "atom": "O9", "which_is": "O bonded to H and 2 Zn", "atoms_like_it_with_itself": 2, "bond_lengths_ang": {"H": [0.96], "Zn": [1.98, 1.98]}, "hydrogen_bonds": ["accepted from O, 1.82 Å from the H"], "height_over_the_clean_face's_outermost_heavy_atom_ang": -1.8, "binding_energy_eV": {"r²SCAN": 536.45, "HSE06": 536.42, "PBEsol": 536.49}, "shifts": [{"from": "the substrate's own line", "eV": {"r²SCAN": 1.9, "HSE06": 1.89, "PBEsol": 1.84}, "initial-state_part_in_r²SCAN_eV": 0.66, "final-state_part_in_r²SCAN_eV": 1.24}], "in_r²SCAN": {"bader_charge_without_and_with_the_hole_e": [-1.29, -0.81], "correction_for_the_hole's_images_already_included_eV": 2.55}}, {"line": "O 1s", "atom": "O10", "which_is": "O bonded to H, In and Zn", "atoms_like_it_with_itself": 1, "bond_lengths_ang": {"H": [0.97], "In": [2.1], "Zn": [2.16]}, "hydrogen_bonds": ["donated to O, 2.18 Å from the H"], "height_over_the_clean_face's_outermost_heavy_atom_ang": -0.5, "binding_energy_eV": {"r²SCAN": 535.83, "HSE06": 535.84, "PBEsol": 535.84}, "shifts": [{"from": "the substrate's own line", "eV": {"r²SCAN": 1.29, "HSE06": 1.31, "PBEsol": 1.19}, "initial-state_part_in_r²SCAN_eV": 0.19, "final-state_part_in_r²SCAN_eV": 1.1}], "in_r²SCAN": {"bader_charge_without_and_with_the_hole_e": [-1.28, -0.8], "correction_for_the_hole's_images_already_included_eV": 2.7}}, {"line": "Ga 2p3/2", "atom": "Ga11", "which_is": "Ga bonded to 5 O", "atoms_like_it_with_itself": 1, "bond_lengths_ang": {"O": [1.91, 1.93, 1.93, 1.95, 1.97]}, "height_over_the_clean_face's_outermost_heavy_atom_ang": -1.8, "binding_energy_eV": {"r²SCAN": 1122.26, "HSE06": 1122.42, "PBEsol": 1122.04}, "shifts": [{"from": "the substrate's own line", "eV": {"r²SCAN": 0.54, "HSE06": 0.57, "PBEsol": 0.55}, "initial-state_part_in_r²SCAN_eV": 0.1, "final-state_part_in_r²SCAN_eV": 0.44}], "in_r²SCAN": {"bader_charge_without_and_with_the_hole_e": [1.94, 2.33], "correction_for_the_hole's_images_already_included_eV": 2.57}}], "agreement_of_the_functionals": {"shifts_whose_sign_they_agree_on": 11, "shifts_whose_sign_they_disagree_on": 0, "their_mean_span": "0.09 eV, or 7% of the shifts' mean size"}, "structure": {"about": "In Å, with z along the outward normal. The atoms with lines are numbered, and the slab's nearest atoms follow.", "cell_ang": [[10.829, 0.0, 0.0], [0.318, 10.751, 0.0], [0.0, 0.0, 23.0]], "atoms": ["O1 0.00 0.00 0.00", "O2 -0.36 -2.31 2.35", "Ga3 -5.44 -8.17 0.73", "Ga4 -3.75 -3.24 0.16", "Zn5 -2.92 -6.29 0.89", "In6 0.18 -4.02 1.26", "O7 -5.10 -0.50 2.70", "O8 -6.41 -8.29 2.26", "O9 1.27 -8.65 0.90", "O10 0.10 -5.91 2.18", "Ga11 -1.13 -1.24 0.92", "H -0.83 -2.26 3.19", "H -6.50 -7.45 2.73", "H 1.75 -8.58 1.74", "H -0.68 -6.16 2.70", "H -5.58 0.34 2.83", "H 0.54 0.69 0.45", "Ga -3.69 -0.21 1.65", "O -3.04 -1.67 0.71", "O -4.73 -6.55 0.23", "O -4.10 -9.43 0.59", "O -5.55 -3.66 0.18", "O -6.47 -8.85 -0.65", "O -3.24 -3.30 -1.64", "O -2.41 -4.49 0.61", "O -1.87 0.08 2.11", "O -0.36 -2.53 -0.30", "O -2.51 -7.31 2.51", "Zn 2.46 -8.73 -0.68", "Zn 0.26 -7.05 0.35", "O 0.31 -5.25 -0.38", "O -1.66 -7.72 -0.01", "In 0.98 -1.16 -1.55", "O 2.30 -3.41 1.44", "H -3.16 -7.39 3.21"]}, "run_times": ["the ground state of a slab in VASP, in PBEsol and then r²SCAN and then HSE06, with its answer to a field (105 atoms): 2,474 s on 16 vCPUs (AMD EPYC).", "a core hole of a slab in VASP, in PBEsol and then r²SCAN and then HSE06, 15 runs (105 atoms): 938 to 2,625 s each on 16 vCPUs (AMD EPYC, Intel Xeon)."]}